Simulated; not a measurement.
{"formula": "Y2CoAgC", "space_group": "P4/mmm", "property": "orbital make-up of the electronic states", "method": {"name": "r²SCAN, with Löwdin's projections of the states", "program": "our DFT code", "known_error": "In our tests on 61 crystals, our DFT code and VASP agreed within 0.05 eV on a centre and 1 point on a share nine times in ten, but another choice of orbitals often changes a share by 10 to 60% of itself, and typically moves a centre by 0.1 eV, or by 0.3 for an early metal's d and 0.7 for a metal's p."}, "notes": ["Our DFT code projects the states on free atoms' orbitals, made orthogonal by Löwdin's method, and our own script averages over energy, so counts and shares are approximate.", "A shell's centre is the mean energy of the middle 80% of its filled states, over all its element's atoms, and its marks are the means around their 10% and 90% points. Its count includes its share of the bonds, so a formally empty shell has one too.", "Energies are from the Fermi level, and states are counted down to −12 eV, or −17 for Y 4d and C 2p. A shell may have gaps between its marks, so its centre is a mean and needn't be a level. Weight in a distant band can pull a mark far out, and the centre too.", "Densities of states are of both spins, and are converged to about 5%, except beside narrow peaks and in dips. Those at the Fermi level are averaged over about 0.1 eV, so beside a steep edge they take in its tail.", "The rest of the states lies in shells that aren't named, such as most elements' outer s, or in no orbital, as between the atoms. Most metals' empty p shells aren't projected on, so their neighbours' counts and shares take in part of that weight.", "The d shell of Y is wide enough to take in part of the neighbours' states, so its weight in the filled states and at the Fermi level can be too high.", "The remaining notes are on the crystal's structure and ground state.", "r²SCAN can give a metal moments that are too large, or that the real one lacks, and can choose the wrong order."], "values": {"filled_shells": {"Y 4d": {"electrons_per_atom": 2.1, "centre_eV": -2.38, "lower_mark_eV": -6.5, "upper_mark_eV": -0.4}, "Co 3d": {"electrons_per_atom": 7.7, "centre_eV": -2.34, "lower_mark_eV": -4.6, "upper_mark_eV": -1.0}, "Ag 4d": {"electrons_per_atom": 9.7, "centre_eV": -5.34, "lower_mark_eV": -5.6, "upper_mark_eV": -5.0}, "C 2p": {"electrons_per_atom": 3.4, "centre_eV": -3.44, "lower_mark_eV": -5.3, "upper_mark_eV": -1.5}}, "states_at_the_fermi_level_per_eV_per_atom": 0.43, "mean_states_per_eV_per_atom_in_ranges_from_the_fermi_level": {"−1.5 to 0 eV": 0.62, "−0.3 to 0 eV": 0.44, "0 to 0.3 eV": 0.4, "0 to 1.5 eV": 0.72}, "shares_at_the_fermi_level_percent": {"Y 4d": 47, "Co 3d": 25, "C 2p": 5, "Ag 4d": 2, "the rest": 21}, "states_at_the_fermi_level_per_eV_per_atom_of_its_element": {"Y 4d": 0.5, "Co 3d": 0.54, "Ag 4d": 0.04, "C 2p": 0.1}}, "structure": {"cell": {"a": 5.019, "c": 3.637}, "sites": [["Y", "2e", 0, 0.5, 0.5], ["Co", "1a", 0, 0, 0], ["Ag", "1c", 0.5, 0.5, 0], ["C", "1b", 0, 0, 0.5]], "relaxed_in": "r²SCAN", "starting_structure": "a calculated one from the Open Quantum Materials Database"}, "ground_state": {"method": "r²SCAN", "program": "our DFT code", "energy_above_hull_meV_per_atom": 0, "magnetic_order": "antiferromagnetic"}, "notes_on_the_results": {"notes": ["Within 1.5 eV of the Fermi level the density of states, per eV and atom and averaged over about 0.1 eV, is highest (1.36) at −1.35 eV. It stays above half of that from −1.53 to −1.23 eV, which reaches beyond those 1.5 eV. Within 1.5 eV of the Fermi level it is lowest (0.36) at +0.15 eV."]}, "run_times": {"this_property": ["Our DFT code, r²SCAN single point with density of states (10 atoms, 245 k-points, 1,521-point k-mesh for the density of states, spin-polarised): 21 s on 16 vCPUs (AMD EPYC)."]}}